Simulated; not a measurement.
{"material": "amorphous Sc₃₇Al₃₆Hf₂₇ oxide", "family": "amorphous high-κ oxides", "design": {"base": "Hf", "second": "Sc", "second_percent": 37, "third": "Al", "third_percent": 36, "fourth": null, "fourth_percent": 0, "nitrogen": 0}, "nominal_atomic_percent": {"Al": 13.66, "Hf": 10.25, "O": 62.05, "Sc": 14.04}, "method": "One cell of this glass, which learned potentials quenched from the melt and DFT then relaxed. One cell's values scatter about the glass's. Springs kept the hot anions from pairing. So fast a quench leaves more disorder than a real glass has, and the composition may really crystallise or unmix. VASP then calculated the cells in r²SCAN+rVV10 at one k-point, without spin. A cell counts as relaxed if no force is over 0.15 eV/Å. A learned potential proposes how the ions follow a strain or a field, and directions in which it slides are pinned. That can leave one cell's modulus a fifth too high. The moduli are Voigt's averages, an upper bound. Neighbours are counted within 1.32 times the cation's usual distance to its three nearest anions, and their means are over the cations. The mean bond length averages each kind of bond's median. The formation energy is from the elements' crystals and molecules, whose runs had their own cutoff and k-meshes, with no correction. The electrons' responses are plain r²SCAN's. The spectrum is of independent electrons on a finer mesh, with the empty bands raised by HSE06's shift. Tauc's line is fitted where α is 30,000 to 200,000 per cm, and no gap is given where it ends well below the cells' lowest transitions. The index is at 633 nm, from ε∞ in a finite field, with that spectrum's dispersion.", "check_against_measurements": {"summary": "Against measurements on dense films and bulk glasses of oxides and oxynitrides, this method's mean error, and its root-mean-square error in a change, were: density 1% low and 5% (45 cases); Young's modulus 18% low and 21% (29 cases); index 1% high and 3% (34 cases); dielectric constant κ 3% low and 37% (76 cases); Tauc gap 13% low and 23% (31 cases, and 1 with no value). Over amorphous materials of all sorts, they were 1% high and 2% for 50 bond lengths, and 1% high and 13% for 53 coordination numbers. No formation energy or thermal conductivity was compared.", "properties": {"density": {"bar": "met", "least_change_taken_as_resolved": "12%"}, "Young's modulus": {"bar": "missed, with an error in a change of 21% (23% among films), against a bar of 11% and 64% for predicting no change", "least_change_taken_as_resolved": "26%"}, "refractive index": {"bar": "missed, with an error in a change of 4.1% among films, against a bar of 3.5% and 19% for predicting no change", "least_change_taken_as_resolved": "7%"}, "dielectric constant κ": {"bar": "missed, with an error in a change of 37% (45% among films), against a bar of 15% and 90% for predicting no change", "least_change_taken_as_resolved": "57%"}, "Tauc gap": {"bar": "missed, with an error in a change of 23%, against a bar of 9% and 39% for predicting no change", "least_change_taken_as_resolved": "26%"}, "mean bond length": {"bar": "missed, with an error in a change of 2.7% among films, against a bar of 2% and 22% for predicting no change", "least_change_taken_as_resolved": "4%"}, "mean coordination number": {"bar": "missed, with an error in a change of 13% (15% among films), against a bar of 10% and 69% for predicting no change", "least_change_taken_as_resolved": "17%"}}}, "atoms_in_the_cell": {"Al": 14, "Hf": 11, "O": 64, "Sc": 14}, "density_g_per_cm3": 5.439, "youngs_modulus_gpa": 151.509, "mean_coordination": 5.641, "mean_bond_length_angstrom": 2.022, "formation_energy_ev_per_atom": -3.594, "bulk_modulus_gpa": 128.566, "shear_modulus_gpa": 58.112, "failures": [], "structure_from_the_learned_potential": {"cubic_cell_side_angstrom": 10.696, "positions_angstrom": {"Al": [[6.719, 8.026, 2.215], [6.242, 8.385, 9.849], [5.926, 4.818, 4.06], [6.648, 10.619, 8.738], [9.007, 1.266, 6.802], [8.469, 5.725, 10.686], [0.745, 7.886, 3.671], [6.34, 7.206, 5.337], [3.265, 5.975, 3.747], [5.341, 9.772, 4.442], [8.992, 8.579, 0.891], [5.311, 2.652, 1.986], [0.819, 6.992, 0.252], [2.51, 4.77, 1.061]], "Hf": [[0.495, 9.769, 7.024], [2.942, 6.455, 8.781], [8.487, 7.557, 7.507], [8.636, 5.978, 2.967], [3.153, 8.396, 1.887], [10.647, 3.397, 0.831], [8.699, 9.544, 4.241], [6.171, 5.401, 8.399], [7.97, 2.887, 9.351], [3.209, 0.895, 4.59], [8.546, 4.218, 6.196]], "O": [[1.974, 3.356, 1.931], [8.715, 0.516, 3.091], [4.344, 2.713, 7.581], [2.128, 4.925, 4.496], [6.976, 6.052, 6.57], [3.088, 10.096, 0.95], [0.977, 6.31, 9.252], [9.426, 4.427, 9.871], [9.628, 10.162, 0.807], [5.295, 6.886, 9.692], [10.35, 3.973, 5.201], [4.635, 5.864, 4.817], [3.774, 9.715, 3.646], [2.486, 2.548, 5.414], [10.614, 9.441, 3.642], [6.695, 6.649, 3.665], [1.093, 7.929, 1.837], [9.332, 3.002, 7.703], [3.42, 5.917, 2.015], [10.354, 6.465, 3.864], [9.158, 2.08, 0.108], [2.831, 1.058, 9.647], [6.708, 4.337, 10.122], [5.148, 8.44, 5.588], [4.365, 2.535, 0.504], [2.643, 7.705, 10.547], [0.985, 7.891, 5.656], [6.681, 9.441, 3.408], [10.421, 0.806, 7.805], [1.867, 5.089, 7.214], [6.951, 2.057, 2.082], [8.157, 2.235, 5.469], [7.23, 8.983, 0.585], [3.116, 8.14, 7.773], [9.049, 4.656, 1.598], [3.515, 4.903, 10.289], [2.268, 10.296, 5.987], [0.84, 1.357, 0.801], [6.945, 1.143, 9.984], [4.354, 5.444, 7.643], [5.512, 4.365, 2.405], [0.874, 5.321, 0.9], [5.066, 7.778, 1.628], [2.575, 7.574, 3.829], [5.171, 0.552, 5.378], [1.195, 3.197, 9.624], [7.785, 4.508, 4.199], [9.663, 5.745, 7.018], [5.193, 9.781, 9.367], [7.913, 8.163, 5.592], [1.304, 9.88, 8.876], [6.971, 3.69, 7.589], [7.258, 6.417, 1.201], [9.446, 10.47, 5.855], [8.593, 8.075, 2.584], [10.229, 2.588, 2.74], [7.356, 0.958, 7.522], [9.688, 7.152, 0.215], [5.4, 3.503, 5.14], [10.121, 8.381, 7.869], [4.188, 1.721, 2.96], [7.37, 8.987, 8.546], [1.655, 1.056, 3.328], [7.814, 6.484, 9.112]], "Sc": [[5.258, 5.782, 0.857], [7.908, 0.633, 0.965], [0.804, 1.033, 9.515], [0.246, 4.594, 8.476], [2.844, 1.394, 1.378], [0.607, 5.797, 5.684], [5.931, 2.123, 6.431], [8.357, 2.52, 3.449], [3.502, 2.868, 9.394], [1.174, 3.149, 3.957], [3.574, 4.151, 6.172], [3.042, 8.482, 5.77], [10.677, 0.429, 2.379], [3.135, 9.654, 9.573]]}}, "structure_relaxed_by_dft": {"cubic_cell_side_angstrom": 10.684, "positions_angstrom": {"Al": [[6.709, 8.021, 2.208], [6.251, 8.356, 9.814], [5.93, 4.827, 4.056], [6.646, 10.608, 8.732], [9.004, 1.266, 6.793], [8.424, 5.692, 10.667], [0.743, 7.87, 3.662], [6.338, 7.214, 5.331], [3.263, 5.971, 3.738], [5.33, 9.771, 4.428], [8.991, 8.562, 0.884], [5.31, 2.655, 1.982], [0.806, 6.975, 0.254], [2.505, 4.756, 1.058]], "Hf": [[0.495, 9.759, 7.018], [2.929, 6.447, 8.774], [8.482, 7.542, 7.493], [8.623, 5.975, 2.942], [3.143, 8.378, 1.88], [10.638, 3.389, 0.834], [8.691, 9.54, 4.224], [6.158, 5.392, 8.385], [7.97, 2.875, 9.325], [3.2, 0.893, 4.601], [8.536, 4.21, 6.179]], "O": [[1.968, 3.35, 1.933], [8.705, 0.519, 3.075], [4.352, 2.724, 7.58], [2.129, 4.928, 4.5], [6.961, 6.054, 6.563], [3.084, 10.085, 0.948], [0.965, 6.296, 9.249], [9.403, 4.42, 9.847], [9.633, 10.143, 0.797], [5.271, 6.875, 9.676], [10.342, 3.971, 5.193], [4.632, 5.867, 4.809], [3.759, 9.707, 3.641], [2.491, 2.558, 5.417], [10.605, 9.424, 3.642], [6.699, 6.647, 3.667], [1.08, 7.916, 1.829], [9.332, 2.993, 7.678], [3.414, 5.901, 2.009], [10.33, 6.456, 3.863], [9.177, 2.056, 0.082], [2.815, 1.053, 9.634], [6.727, 4.351, 10.123], [5.144, 8.442, 5.577], [4.352, 2.549, 0.509], [2.641, 7.685, 10.536], [0.988, 7.88, 5.644], [6.67, 9.433, 3.397], [10.391, 0.793, 7.82], [1.866, 5.08, 7.215], [6.95, 2.063, 2.061], [8.143, 2.234, 5.462], [7.225, 8.957, 0.572], [3.099, 8.139, 7.764], [9.021, 4.619, 1.593], [3.498, 4.893, 10.268], [2.267, 10.284, 5.99], [0.852, 1.352, 0.819], [6.935, 1.151, 9.977], [4.344, 5.448, 7.627], [5.513, 4.366, 2.405], [0.869, 5.308, 0.904], [5.057, 7.756, 1.638], [2.567, 7.565, 3.815], [5.163, 0.558, 5.374], [1.184, 3.186, 9.63], [7.786, 4.507, 4.19], [9.646, 5.735, 7.017], [5.199, 9.761, 9.357], [7.911, 8.167, 5.59], [1.292, 9.864, 8.875], [6.975, 3.692, 7.588], [7.241, 6.403, 1.212], [9.462, 10.481, 5.83], [8.584, 8.075, 2.578], [10.224, 2.574, 2.743], [7.361, 0.975, 7.53], [9.661, 7.11, 0.234], [5.415, 3.518, 5.143], [10.122, 8.354, 7.848], [4.19, 1.732, 2.967], [7.372, 8.985, 8.517], [1.658, 1.06, 3.335], [7.778, 6.5, 9.115]], "Sc": [[5.248, 5.768, 0.856], [7.912, 0.628, 0.956], [0.77, 1.014, 9.532], [0.241, 4.579, 8.469], [2.849, 1.387, 1.385], [0.603, 5.8, 5.69], [5.933, 2.13, 6.426], [8.35, 2.525, 3.435], [3.471, 2.865, 9.381], [1.176, 3.149, 3.956], [3.575, 4.163, 6.158], [3.042, 8.469, 5.766], [10.678, 0.427, 2.382], [3.131, 9.652, 9.561]]}}, "run_times": ["melt and quench on the learned potential PET-MAD-S 1.6 (with VASP's single points, to correct its pressure), 5 runs (100 to 103 atoms): 6,026 to 8,691 s each on 4 vCPUs (AMD EPYC).", "r²SCAN+rVV10 relaxation in VASP, 6 runs (100 to 103 atoms): 343 to 873 s each on 16 vCPUs (AMD EPYC, Intel Xeon).", "r²SCAN response to a field in VASP, 4 runs (100 to 103 atoms): 1,775 to 2,508 s each on 16 vCPUs (AMD EPYC).", "r²SCAN+rVV10 force constants in VASP, 4 runs (100 to 103 atoms): 590 to 774 s each on 16 vCPUs (AMD EPYC, Intel Xeon).", "r²SCAN+rVV10 elastic constants in VASP, 5 runs (100 to 103 atoms): 808 to 1,529 s each on 16 vCPUs (AMD EPYC, Intel Xeon).", "HSE06 levels in VASP, 4 runs (100 to 103 atoms): 258 to 341 s each on 16 vCPUs (AMD EPYC).", "r²SCAN optical spectrum in VASP, 4 runs (100 to 103 atoms): 468 to 917 s each on 16 vCPUs (AMD EPYC, Intel Xeon).", "r²SCAN+rVV10 elastic constants in VASP, with no result: 798 s on 16 vCPUs (Intel Xeon).", "melt and quench on the learned potential PET-MAD-S 1.6 (103 atoms): 8,009 s on 4 vCPUs (AMD EPYC)."]}